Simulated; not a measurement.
{"formula": "CsTiF4", "space_group": "P4/nmm", "property": "effective masses", "method": {"name": "r²SCAN+U without spin–orbit coupling or phonons, as the bare bands' conductivity masses, averaged over each edge's carriers at 300 K", "program": "The DFT code and BoltzTraP2 26.3.1"}, "notes": ["A carrier's mass is the harmonic mean over directions.", "The distance to the next band is the least at one k-point, among the states within 0.1 eV of the edge.", "The moments are held in their order, which a real crystal may have lost at 300 K. Another order, even of nearly the same energy, can halve or double a heavy mass.", "Values are capped at 50 mₑ. A heavier mass is only rough, and the interpolation's noise can make it far too light.", "These masses can depend strongly on the U, and with the same U two codes differed by a quarter in one of our tests. Real carriers in such a crystal may hop as small polarons, which are left out.", "The remaining notes are on the crystal's structure and ground state.", "In our tests on five chlorides and bromides, the gap in r²SCAN with a U was up to 1.5 eV too narrow. We have tested no fluoride, whose gap may be several eV too narrow.", "r²SCAN+U can choose the wrong magnetic order, or give one to a crystal that really has none.", "A U can give moments to a compound with one d electron that really has none, as it does the metal SrVO₃, and VO₂, whose ions really pair."], "caution": "Some of these results are doubtful; see the notes after them.", "structure": {"origin_choice": 2, "cell": {"a": 7.994, "c": 6.478}, "sites": [["Cs", "2a", 0.75, 0.25, 0], ["Cs", "2c", 0.25, 0.25, 0.0618], ["Ti", "4e", 0, 0, 0.5], ["F", "8i", 0.25, 0.5047, 0.4389], ["F", "8j", 0.0369, 0.0369, 0.7848]], "relaxed_in": "r²SCAN+U (U = 1.4 eV on Ti)", "starting_structure": "a measured one from the Crystallography Open Database"}, "values": {"electron_mass_mₑ": 32, "electron_masses_by_direction_mₑ": {"in the ab plane": 23, "along c": "over 50"}, "electron_density_of_states_mass_mₑ": 25, "effective_density_of_conduction_states_at_300_K_per_cm3": 3.1e+21, "conduction_bottom_at": "Z", "distance_to_the_next_conduction_band_of_its_spin_eV": 0.0, "hole_mass_mₑ": 16, "hole_masses_by_direction_mₑ": {"in the ab plane": 11, "along c": "over 50"}, "hole_density_of_states_mass_mₑ": 15, "effective_density_of_valence_states_at_300_K_per_cm3": 1.5e+21, "valence_top_at": "Γ", "distance_to_the_next_valence_band_of_its_spin_eV": 0.0}, "ground_state": {"method": "r²SCAN+U", "program": "dft", "energy_above_hull_meV_per_atom": 0, "magnetic_order": "antiferromagnetic"}, "notes_on_the_results": {"notes": ["Electrons, whose edge lies at Z: 22.7 mₑ in the ab plane and 180 along c, with a harmonic mean of 32.0. Their density-of-states mass, with all bands and valleys, is 24.9 mₑ. At the edge's own wavevector, the next band of its spin lies 0.02 eV higher. Among the states within 0.1 eV of the edge, that vertical distance falls to zero.", "The valence band comes within 0.02 eV of its top at Z too.", "Holes, whose edge lies at Γ: 10.6 mₑ in the ab plane and over 1400 along c, with a harmonic mean of 15.8. Their band comes within 0.02 eV of that edge at Z, where the gap counts as direct. Their density-of-states mass, with all bands and valleys, is 15.3 mₑ. At the edge's own wavevector, the next band of its spin lies 0.20 eV lower. Among the states within 0.1 eV of the edge, that vertical distance falls to zero."], "on_the_method": {"known_error": "We have no test on magnets or on bands as narrow as its electrons' and holes', whose masses depend strongly on the functional and the U, and whose real carriers often hop as small polarons."}}, "run_times": {"this_property": ["r²SCAN+U single point with band energies, 6 runs (24 atoms, 96 k-points, spin-polarised): from 19 s (bands at 1 k-point) to 89 s (bands at 320 k-points) on 16 vCPUs (AMD EPYC), summing to 4.7 min.", "BoltzTraP2, band interpolation and Boltzmann transport (24 atoms, 12 bands, 255 irreducible k-points): 5 s on 4 vCPUs (Intel Xeon).", "Together these used 76 vCPU-minutes."]}}